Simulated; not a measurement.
{"formula": "TiSe2I2", "space_group": "P-1", "property": "orbital make-up of the electronic states", "method": {"name": "r²SCAN+rVV10, with Löwdin's projections of the states", "program": "our DFT code", "known_error": "In our tests on 61 crystals, our DFT code and VASP agreed within 0.05 eV on a centre and 1 point on a share nine times in ten, but another choice of orbitals often changes a share by 10 to 60% of itself, and typically moves a centre by 0.1 eV, or by 0.3 for an early metal's d and 0.7 for a metal's p."}, "notes": ["Our DFT code projects the states on free atoms' orbitals, made orthogonal by Löwdin's method, and our own script averages over energy, so counts and shares are approximate.", "A shell's centre is the mean energy of the middle 80% of its filled states, over all its element's atoms, and its marks are the means around their 10% and 90% points. Its count includes its share of the bonds, so a formally empty shell has one too.", "Energies are from the valence-band top, and states are counted down to −17 eV. A shell may have gaps between its marks, so its centre is a mean and needn't be a level. Weight in a distant band can pull a mark far out, and the centre too.", "The shares of the highest filled and the lowest empty state are means over any states that are degenerate with them. Those within 0.3 eV can differ, since a flatter band nearby can outweigh that state.", "The rest of the states lies in shells that aren't named, such as most elements' outer s, or in no orbital, as between the atoms. Most metals' empty p shells aren't projected on, so their neighbours' counts and shares take in part of that weight.", "These states are calculated without spin–orbit coupling, which would split I 5p and Se 4p."], "caution": "The crystal's structure or ground state is in some doubt; see the notes after the results.", "structure": {"cell": {"a": 7.085, "b": 7.104, "c": 7.626, "alpha": 87.7, "beta": 66.03, "gamma": 60.76}, "sites": [["Ti", "2i", 0.1361, 0.1305, 0.4977], ["Se", "2i", 0.1609, 0.9333, 0.1953], ["Se", "2i", 0.2038, 0.7605, 0.6072], ["I", "2i", 0.2575, 0.4107, 0.2589], ["I", "2i", 0.3303, 0.1815, 0.74]], "relaxed_in": "r²SCAN+rVV10", "starting_structure": "a calculated one from the Alexandria database"}, "values": {"filled_shells": {"Ti 3d": {"electrons_per_atom": 2.8, "centre_eV": -2.06, "lower_mark_eV": null, "upper_mark_eV": -0.5}, "Se 4p": {"electrons_per_atom": 4.2, "centre_eV": -3.25, "lower_mark_eV": null, "upper_mark_eV": -0.8}, "I 5p": {"electrons_per_atom": 5.3, "centre_eV": -2.16, "lower_mark_eV": -4.1, "upper_mark_eV": -0.7}}, "shares_within_0.3_eV_of_the_valence_band_top_percent": {"I 5p": 42, "Se 4p": 35, "Ti 3d": 22, "the rest": 1}, "shares_within_0.3_eV_of_the_conduction_band_bottom_percent": {"Ti 3d": 79, "I 5p": 10, "Se 4p": 8, "the rest": 3}, "shares_of_the_highest_filled_state_percent": {"Se 4p": 42, "I 5p": 33, "Ti 3d": 24, "the rest": 1}, "shares_of_the_lowest_empty_state_percent": {"Ti 3d": 82, "Se 4p": 8, "I 5p": 7, "the rest": 3}}, "ground_state": {"method": "r²SCAN+rVV10", "program": "our DFT code", "energy_above_hull_meV_per_atom": 22, "magnetic_order": "none"}, "notes_on_the_results": {"notes": ["Part of Ti 3d lies far down, among the s bands, which pull its lower mark down to −6.3 eV, so that isn't given as a value.", "Part of Se 4p lies far down, among the s bands, which pull its lower mark down to −5.9 eV, so that isn't given as a value.", "The remaining notes are on the crystal's structure and ground state.", "At its size, the gap in r²SCAN+rVV10 is typically 20 to 40% too narrow, by our tests, and can be under half the real one."]}, "run_times": {"this_property": ["Our DFT code, r²SCAN+rVV10 single point with density of states (10 atoms, 150 k-points, 720-point k-mesh for the density of states): 99 s on 16 vCPUs (Intel Xeon)."]}}